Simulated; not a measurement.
{"formula": "Hf6ON", "space_group": "R-3", "property": "relaxed structure and formation energy", "method": {"name": "r²SCAN", "program": "dft", "known_error": "On compounds other than oxides and halides in our tests, it missed measured formation enthalpies by 0.06 eV per atom and volumes by 1.6% on average. Its competing phases and elements may have used one too. Put on one zero, their energies agreed within 0.13 meV per atom in nine of ten, but about one magnetic run in fifty ended in another state."}, "notes": ["A learned potential took the relaxation's first steps, and DFT finished it. No distortion of lower symmetry was looked for, except any that an order of spins or orbitals brings, so the crystal may be unstable against one.", "The values with spin–orbit coupling rest on a further run, with no atom moved. All the others leave it out.", "The hull is built from a list of measured and predicted phases of these elements, in the same method. Most of those were relaxed by a learned potential and then loosely by DFT, which in a few left the potential's cell as it was.", "In our tests the cohesive energies of 22 transition metals missed by 0.4 eV per atom on average, and a compound carries its elements' errors in proportion.", "The states at the Fermi level are averaged over about 0.1 eV.", "The formation energy is relative to hcp Hf, O₂ molecules and N₂ molecules.", "Our list of phases has no other structure of this formula, so none was compared."], "values": {"formation_energy_eV_per_atom": -1.255, "energy_above_hull_meV_per_atom": 4, "cohesive_energy_eV_per_atom": 6.98, "band_gap_eV": 0.0, "states_at_fermi_level_per_eV_per_atom": 0.36, "unenhanced_sommerfeld_coefficient_mJ_per_K2_per_mol_of_atoms": 0.84, "density_g_per_cm3": 13.25, "volume_Å3_per_atom": 17.25, "magnetic_order": "none", "formation_energy_with_spin_orbit_eV_per_atom": -1.255, "band_gap_with_spin_orbit_eV": 0.0, "states_at_fermi_level_with_spin_orbit_per_eV_per_atom": 0.37, "dimensions_of_bonding": 3, "is_polar": false, "nearest_neighbours_Å": {"Hf–N": 2.22, "Hf–O": 2.25}, "neighbours": {"Hf": "1 N at 2.22 Å, 1 O at 2.25 Å (N–Hf–O 134°) and 12 Hf at 3.14 to 3.29 Å", "O": "6 Hf at 2.25 Å [OHf₆ octahedron]", "N": "6 Hf at 2.22 Å [NHf₆ octahedron]"}, "lowest_mixture_of_other_formulas": [{"formula": "Hf3N", "space_group": "P6_322", "share_of_atoms": 0.5, "formation_energy_eV_per_atom": -1.051, "structure_is_from": "Alexandria"}, {"formula": "Hf6O", "space_group": "P-31c", "share_of_atoms": 0.398, "formation_energy_eV_per_atom": -0.865, "structure_is_by_analogy": true}, {"formula": "HfO2", "space_group": "P2_1/c", "share_of_atoms": 0.102, "formation_energy_eV_per_atom": -3.802, "structure_is_from": "the Materials Project"}], "energy_above_that_mixture_meV_per_atom": 4}, "structure": {"cell": {"a": 5.56, "c": 15.46}, "sites": [["Hf", "18f", 0.0039, 0.344, 0.2496], ["O", "3a", 0, 0, 0], ["N", "3b", 0, 0, 0.5]], "relaxed_in": "r²SCAN", "before_relaxation": {"source": "a calculated one from the Open Quantum Materials Database", "space_group": "R-3", "cell": {"a": 5.561, "c": 15.479}, "sites": [["Hf", "18f", 0.004, 0.3438, 0.2495], ["O", "3a", 0, 0, 0], ["N", "3b", 0, 0, 0.5]]}}, "notes_on_the_results": {"notes": ["The relaxed crystal is itself among the listed phases, one from Alexandria.", "No lower state came from starting with parallel spins."]}, "run_times": {"relaxation_and_ground_state": ["The learned potential PET-MAD, first guess at the structure, which DFT may not use (8 atoms): 14 s on 4 vCPUs (AMD EPYC).", "r²SCAN single point, 5 runs (8 atoms): from 8 s (245 k-points, light settings) to 22 s (9×9×9 k-mesh) on 4 vCPUs (AMD EPYC), summing to 68 s.", "r²SCAN relaxation (8 atoms, 320 k-points, 6 steps): 10 s on 16 vCPUs (AMD EPYC).", "r²SCAN single point with band energies (8 atoms, 7×7×7 k-mesh, bands at 294 k-points): 12 s on 16 vCPUs (AMD EPYC).", "r²SCAN single point with density of states (8 atoms, 196 k-points, 1,568-point k-mesh for the density of states): 10 s on 16 vCPUs (AMD EPYC).", "r²SCAN+SOC single point with density of states (8 atoms, 196 k-points, 1,568-point k-mesh for the density of states): 28 s on 16 vCPUs (AMD EPYC).", "Together these used 21 vCPU-minutes."]}}